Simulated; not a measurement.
{"formula": "NaLi2CuBr4", "space_group": "I-42m", "property": "relaxed structure and formation energy", "method": {"name": "r²SCAN+rVV10", "program": "dft"}, "notes": ["A learned potential took the relaxation's first steps, and DFT finished it. No distortion of lower symmetry was looked for, except any that an order of spins or orbitals brings, so the crystal may be unstable against one.", "The hull is built from a list of measured and predicted phases of these elements, in the same method. Most of those were relaxed by a learned potential and then loosely by DFT, which in a few left the potential's cell as it was.", "In our tests the cohesive energies of 22 transition metals missed by 0.4 eV per atom on average, and a compound carries its elements' errors in proportion.", "The formation energy is relative to bcc Na, bcc Li, fcc Cu and solid Br₂.", "Our list of phases has no other structure of this formula, so none was compared.", "r²SCAN binds monovalent Cu in halides too weakly against divalent Cu and the metal, by 0.3 to 0.5 eV for each Cu atom in our tests against measurement. So it makes the real CuCl, CuBr and CuI unstable, and halides with less Cu too stable.", "r²SCAN+rVV10 puts Cu's and Ag's filled d levels too high, so such a compound's gap is typically 1 to 2 eV too narrow, and can close."], "structure": {"cell": {"a": 6.039, "c": 11.353}, "sites": [["Na", "2a", 0, 0, 0], ["Li", "4d", 0, 0.5, 0.25], ["Cu", "2b", 0, 0, 0.5], ["Br", "8i", 0.2263, 0.2263, 0.3675]], "relaxed_in": "r²SCAN+rVV10", "before_relaxation": {"source": "a calculated one from the Alexandria database", "space_group": "I-42m", "cell": {"a": 6.091, "c": 11.764}, "sites": [["Na", "2a", 0, 0, 0], ["Li", "4d", 0, 0.5, 0.25], ["Cu", "2b", 0, 0, 0.5], ["Br", "8i", 0.2252, 0.2252, 0.3676]]}}, "values": {"formation_energy_eV_per_atom": -1.34, "energy_above_hull_meV_per_atom": 66, "cohesive_energy_eV_per_atom": 3.14, "band_gap_eV": 2.65, "gap_is_direct": true, "least_direct_gap_eV": 2.65, "density_g_per_cm3": 3.37, "volume_Å3_per_atom": 25.87, "magnetic_order": "none", "dimensions_of_bonding": 3, "is_polar": false, "nearest_neighbours_Å": {"Cu–Br": 2.45, "Li–Br": 2.53, "Na–Br": 2.78}, "neighbours": {"Na": "4 Br at 2.78 Å [NaBr₄ tetrahedron, angles 107 to 114°]", "Li": "4 Br at 2.53 Å [LiBr₄ tetrahedron, angles 106 to 116°]", "Cu": "4 Br at 2.45 Å [CuBr₄ tetrahedron, angles 104 to 112°]", "Br": "1 Cu at 2.45 Å, 2 Li at 2.53 Å and 1 Na at 2.78 Å"}, "lowest_mixture_of_other_formulas": [{"formula": "LiBr", "space_group": "Fm-3m", "share_of_atoms": 0.5, "formation_energy_eV_per_atom": -1.736, "structure_is_from": "the Materials Project"}, {"formula": "NaBr", "space_group": "Fm-3m", "share_of_atoms": 0.25, "formation_energy_eV_per_atom": -1.8, "structure_is_from": "the Materials Project"}, {"formula": "Cu3Br4", "space_group": "P-43m", "share_of_atoms": 0.219, "formation_energy_eV_per_atom": -0.405, "structure_is_from": "OQMD"}, {"formula": "Cu", "share_of_atoms": 0.031}], "energy_above_that_mixture_meV_per_atom": 66}, "notes_on_the_results": {"notes": ["Through its 4 Br, Na shares corners with 8 Li and 4 Cu. Through its 4 Br, Li shares corners with 4 Na, 4 Li (Li–Br–Li 115°) and 4 Cu. Through its 4 Br, Cu shares corners with 4 Na and 8 Li.", "No moments survive from a start with parallel spins.", "The band gap is direct, at Γ."], "on_the_method": {"known_error": "On compounds with a large volume per atom in our tests, it missed measured formation enthalpies by 0.06 eV per atom and volumes by 1.7% on average. Its competing phases and elements may have used any of our builds. Put on one zero, their energies agreed within 0.13 meV per atom in nine of ten, but about one magnetic run in fifty ended in another state."}}, "run_times": {"relaxation_and_ground_state": ["The learned potential PET-MAD, first guess at the structure, which DFT may not use (8 atoms): 11 s on 4 vCPUs (AMD EPYC).", "r²SCAN+rVV10 single point, 2 runs (8 atoms): 14 s (75 k-points, spin-polarised) and 15 s (200 k-points) on 4 vCPUs (Intel Xeon).", "r²SCAN+rVV10 relaxation (8 atoms, 75 k-points, 5 steps): 13 s on 4 vCPUs (Intel Xeon).", "r²SCAN+rVV10 single point with band energies, 2 runs (8 atoms, 75 k-points): 12 s (bands at 3 k-points) and 18 s (bands at 49 k-points) on 4 vCPUs (Intel Xeon).", "Together these used 5.5 vCPU-minutes."]}}